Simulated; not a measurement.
{"formula": "AlSb", "space_group": "F-43m", "property": "the electronic and static permittivities, Born charges and optical vibrations at Γ", "method": {"name": "the dielectric response, starting from the crystal as relaxed in r²SCAN+D3", "program": "our DFT code", "run_in": "r²SCAN+D3", "as_run": ["Our DFT code calculated the response to a field and the vibrations at Γ by perturbation theory in r²SCAN+D3, for the relaxed crystal. The k-mesh may be coarse for the vibrations. It wasn't refined further, since a small error in their forces would change the static permittivity by under 4%."], "by_quantity": ["birefringence: r²SCAN+D3, of the electrons alone, at long wavelengths; in size", "refractive index: r²SCAN+D3, of the electrons alone, at long wavelengths"], "in_general": "Perturbation theory gives the electronic permittivity and, except in most magnets, the Born charges. Where it can't take the ground state's functional, another stands in. Harmonic vibrations give the ions' part. Against measurements, r²SCAN's electronic permittivity was typically 5% off (HSE06's 2%), at worst 31% high or 66% low, and the top frequency 3%. Across 120 crystals, r²SCAN's static permittivity was typically 4% off below 20, and 21% above. Our DFT code gives the electrons' response and force constants. A repeat uses VASP. Our own scripts take slopes where runs give only forces or Berry phases, impose symmetry and sum rules, find the modes, and apply Gonze and Lee's formulas."}, "caution": "Some of these results are doubtful; see the notes after them.", "values": {"electronic_permittivity": 10.12, "static_permittivity": 11.4, "refractive_index": 3.182, "birefringence": 0, "lowest_optical_vibration_at_Γ_in_cm⁻¹": 319, "highest_vibration_at_Γ_without_the_longitudinal_shift_in_cm⁻¹": 319, "highest_vibration_at_Γ_with_the_longitudinal_shift_in_cm⁻¹": 339}, "structure": {"cell": {"a": 6.149}, "sites": [["Al", "4a", 0, 0, 0], ["Sb", "4c", 0.25, 0.25, 0.25]], "relaxed_in": "r²SCAN+D3", "starting_structure": "a measured one from the Crystallography Open Database"}, "notes_on_the_results": {"notes": ["Our DFT code calculated the response to a field and the vibrations at Γ by perturbation theory in r²SCAN+D3, for the relaxed crystal. The k-mesh may be coarse for the vibrations. It wasn't refined further, since a small error in their forces would change the static permittivity by under 4%.", "Electronic permittivity ε∞, with the ions held: 10.12. Well below the gap and above the vibrations, the mean gives a refractive index of 3.182.", "Born charges in e, as means over directions: Al +1.84, Sb −1.84.", "Static permittivity, with the ions free and the cell held: 11.4. The ions' part comes from the vibration at 319 cm⁻¹, whose kinetic energy is 82% Al and 18% Sb.", "Optical vibrations at Γ, without the longitudinal shift, in cm⁻¹: 319* (×3). Those marked * are infrared-active. With the field that a long polar wave brings, the highest frequency in any direction is 339 cm⁻¹."]}, "run_times": {"this_calculation": ["Our DFT code, r²SCAN+D3 DFPT Γ-point phonons, permittivity and Born charges with their ground state (2 atoms, 6×6×6 k-mesh, 8×8×8 k-mesh for the field's response in a reduced basis): 18 s on 4 vCPUs (Intel Xeon)."]}}